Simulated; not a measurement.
{"formula": "HfZr6Zn2", "space_group": "P-1", "property": "relaxed structure and formation energy", "method": {"name": "r²SCAN", "program": "dft", "known_error": "On alloys and other crystals with few anions or none in our tests, it missed measured formation enthalpies by 0.05 eV per atom and volumes by 1.5% on average. Its competing phases and elements may have used any of our builds. Put on one zero, their energies agreed within 0.13 meV per atom in nine of ten, but about one magnetic run in fifty ended in another state."}, "notes": ["DFT took every step of the relaxation. No distortion of lower symmetry was looked for, except any that an order of spins or orbitals brings, so the crystal may be unstable against one.", "The values with spin–orbit coupling rest on a further run, with no atom moved. All the others leave it out.", "The hull is built from a list of measured and predicted phases of these elements, in the same method. Most of those were relaxed by a learned potential and then loosely by DFT, which in a few left the potential's cell as it was.", "In our tests the cohesive energies of 22 transition metals missed by 0.4 eV per atom on average, and a compound carries its elements' errors in proportion.", "The states at the Fermi level are averaged over about 0.1 eV.", "A label such as Zr1 counts that element's sites, in the structure's order.", "The formation energy is relative to hcp Hf, ω-Zr (lower in r²SCAN than its usual form) and hcp Zn.", "Our list of phases has no other structure of this formula, so none was compared."], "caution": "Some of these results are doubtful; see the notes after them.", "values": {"formation_energy_eV_per_atom": -0.04, "energy_above_hull_meV_per_atom": 113, "cohesive_energy_eV_per_atom": 4.87, "band_gap_eV": 0.0, "states_at_fermi_level_per_eV_per_atom": 1.02, "unenhanced_sommerfeld_coefficient_mJ_per_K2_per_mol_of_atoms": 2.4, "density_g_per_cm3": 7.57, "volume_Å3_per_atom": 20.89, "magnetic_order": "none", "formation_energy_with_spin_orbit_eV_per_atom": -0.042, "band_gap_with_spin_orbit_eV": 0.0, "states_at_fermi_level_with_spin_orbit_per_eV_per_atom": 1.02, "dimensions_of_bonding": 3, "is_polar": false, "nearest_neighbours_Å": {"Zr–Zn": 2.94, "Hf–Zr": 2.98}, "neighbours": {"Hf": "10 Zr at 2.98 to 3.25 Å and 2 Zn at 3.15 Å [cuboctahedron]", "Zr1": "3 Zn (2 at 2.98 and 1 at 3.05 Å), 8 Zr (7 at 3.02 to 3.29 and 1 at 3.80 Å) and 2 Hf at 3.09 and 3.25 Å", "Zr2": "4 Zn at 2.95 to 3.25 Å, 8 Zr (7 at 3.02 to 3.35 and 1 at 3.80 Å) and 1 Hf at 3.07 Å", "Zr3": "3 Zn (1 at 2.94, 1 at 2.95 and 1 at 3.27 Å), 2 Hf at 2.98 and 3.02 Å and 7 Zr at 3.04 to 3.35 Å [cuboctahedron]", "Zn": "10 Zr at 2.94 to 3.27 Å and 1 Hf at 3.15 Å"}, "shortest_distances_of_other_pairs_Å": {"Zn–Zn": 3.57}, "lowest_mixture_of_other_formulas": [{"formula": "ZrZn", "space_group": "Pm-3m", "share_of_atoms": 0.444, "formation_energy_eV_per_atom": -0.322, "structure_is_from": "the Materials Project"}, {"formula": "HfZr2", "space_group": "P6/mmm", "share_of_atoms": 0.333, "formation_energy_eV_per_atom": -0.03, "structure_is_from": "OQMD"}, {"formula": "Zr", "share_of_atoms": 0.222}], "energy_above_that_mixture_meV_per_atom": 113, "lower_form_from_a_second_start": {"space_group": "C2/m", "cell": {"a": 14.347, "b": 4.732, "c": 6.092, "beta": 112.88}, "sites": [["Hf", "2a", 0, 0, 0], ["Zr", "4i", 0.1188, 0, 0.6771], ["Zr", "4i", 0.2213, 0, 0.3025], ["Zr", "4i", 0.4409, 0, 0.6707], ["Zn", "4i", 0.3486, 0, 0.0145]]}}, "structure": {"cell": {"a": 5.174, "b": 5.438, "c": 7.129, "alpha": 74.21, "beta": 77.05, "gamma": 84.66}, "sites": [["Hf", "1a", 0, 0, 0], ["Zr", "2i", 0.1268, 0.5564, 0.7629], ["Zr", "2i", 0.2345, 0.1352, 0.55], ["Zr", "2i", 0.4423, 0.2152, 0.1046], ["Zn", "2i", 0.3159, 0.6824, 0.3221]], "relaxed_in": "r²SCAN", "before_relaxation": {"source": "a calculated one from the Alexandria database", "space_group": "P-1", "cell": {"a": 5.209, "b": 5.458, "c": 7.124, "alpha": 74.11, "beta": 77.6, "gamma": 84.1}, "sites": [["Hf", "1a", 0, 0, 0], ["Zr", "2i", 0.1237, 0.5559, 0.7654], ["Zr", "2i", 0.231, 0.131, 0.5507], ["Zr", "2i", 0.442, 0.2157, 0.1062], ["Zn", "2i", 0.3195, 0.6787, 0.3246]]}}, "notes_on_the_results": {"notes": ["Started from a learned potential's guess instead, DFT relaxes the crystal into another form, with space group C2/m and 21.17 Å³ per atom, which is 7 meV per atom lower, and which the energy above the hull doesn't count. That form is antiferromagnetic, with moments of up to 0.74 μB within atomic spheres.", "Neighbours in that form: Hf has 8 Zr (2 at 2.99, 4 at 3.00 and 2 at 3.06 Å) and 4 Zn at 3.24 Å [distorted cuboctahedron]. Zr1 has 3 Zn (2 at 2.94 and 1 at 3.13 Å), 1 Hf at 3.06 Å and 9 Zr at 3.07 to 3.51 Å. Zr2 has 3 Zn (2 at 2.97 and 1 at 2.98 Å), 1 Hf at 2.99 Å and 9 Zr at 3.08 to 3.51 Å. Zr3 has 2 Zn at 2.88 Å, 2 Hf at 3.00 Å and 9 Zr at 3.07 to 3.70 Å [1 more Zn at 3.69 Å]. Zn has 8 Zr at 2.88 to 3.13 Å and 2 Hf at 3.24 Å. The shortest Zn–Zn distance is 3.64 Å.", "The other values and the later notes are of the crystal, and not of that form.", "No lower state came from starting with parallel or opposed spins."]}, "run_times": {"relaxation_and_ground_state": ["The learned potential PET-MAD, first guess at the structure, which DFT may not use (9 atoms): 17 s on 4 vCPUs (AMD EPYC).", "r²SCAN single point, 2 runs (9 atoms, spin-polarised): 25 s (48 k-points) and 36 s (60 k-points) on 4 vCPUs (AMD EPYC).", "r²SCAN single point, 34 runs: from 4 s (9 atoms, 192 k-points, light settings) to 42 s (18 atoms, 96 k-points, spin-polarised, light settings) on 16 vCPUs, summing to 11 min.", "r²SCAN relaxation, 10 runs: from 10 s (9 atoms, 75 k-points, 4 steps) to 1.7 min (18 atoms, 252 k-points, spin-polarised, 3 steps) on 16 vCPUs, summing to 8.4 min.", "r²SCAN single point with band energies (9 atoms, 280 k-points, bands at 658 k-points): 23 s on 16 vCPUs (AMD EPYC).", "r²SCAN single point with density of states (9 atoms, 120 k-points, 960-point k-mesh for the density of states): 21 s on 16 vCPUs (AMD EPYC).", "r²SCAN+SOC single point with density of states (9 atoms, 120 k-points, 960-point k-mesh for the density of states): 71 s on 16 vCPUs (AMD EPYC).", "Together these used 5.8 vCPU-hours."]}}